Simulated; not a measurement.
{"formula": "CsKSiTeSe2", "space_group": "P-1", "property": "relaxed structure and formation energy", "method": {"name": "r²SCAN+rVV10", "program": "dft"}, "notes": ["A learned potential took the relaxation's first steps, and DFT finished it. No distortion of lower symmetry was looked for, except any that an order of spins or orbitals brings, so the crystal may be unstable against one.", "The values with spin–orbit coupling rest on a further run, with no atom moved. All the others leave it out.", "The hull is built from a list of measured and predicted phases of these elements, in the same method. Most of those were relaxed by a learned potential and then loosely by DFT, which in a few left the potential's cell as it was.", "A label such as Se1 counts that element's sites, in the structure's order.", "Our list of phases has no other structure of this formula, so none was compared.", "The gap in r²SCAN+rVV10 is typically 20 to 30% too narrow, by our tests."], "structure": {"cell": {"a": 7.475, "b": 7.784, "c": 8.949, "alpha": 73.59, "beta": 68.03, "gamma": 63.2}, "sites": [["Cs", "2i", 0.1863, 0.4488, 0.1851], ["K", "2i", 0.438, 0.7951, 0.3742], ["Si", "2i", 0.1374, 0.9345, 0.7995], ["Te", "2i", 0.2419, 0.9992, 0.0191], ["Se", "2i", 0.1447, 0.1582, 0.5822], ["Se", "2i", 0.3085, 0.6258, 0.7571]], "relaxed_in": "r²SCAN+rVV10", "before_relaxation": {"source": "a calculated one from the Open Quantum Materials Database", "space_group": "P-1", "cell": {"a": 7.544, "b": 7.995, "c": 9.242, "alpha": 73.93, "beta": 67.79, "gamma": 63.07}, "sites": [["Cs", "2i", 0.1889, 0.4473, 0.1824], ["K", "2i", 0.4096, 0.796, 0.3852], ["Si", "2i", 0.1336, 0.9356, 0.8043], ["Te", "2i", 0.2467, 0.9952, 0.0148], ["Se", "2i", 0.1415, 0.1558, 0.5931], ["Se", "2i", 0.2998, 0.6303, 0.762]]}}, "values": {"formation_energy_eV_per_atom": -1.027, "energy_above_hull_meV_per_atom": 21, "cohesive_energy_eV_per_atom": 3.43, "band_gap_eV": 1.58, "gap_is_direct": false, "least_direct_gap_eV": 1.63, "density_g_per_cm3": 3.78, "volume_Å3_per_atom": 35.57, "magnetic_order": "none", "formation_energy_with_spin_orbit_eV_per_atom": -1.025, "band_gap_with_spin_orbit_eV": 1.53, "least_direct_gap_with_spin_orbit_eV": 1.59, "dimensions_of_bonding": 3, "is_polar": false, "nearest_neighbours_Å": {"Si–Se": 2.22, "Si–Te": 2.58, "K–Se": 3.25, "Cs–Se": 3.57}, "neighbours": {"Cs": "5 Se at 3.57 to 3.82 Å and 3 Te (1 at 3.97, 1 at 4.25 and 1 at 4.28 Å) [1 more Te at 4.43 Å]", "K": "5 Se (4 at 3.25 to 3.47 and 1 at 4.08 Å), 2 Te at 3.65 and 3.83 Å and 1 Si at 3.80 Å", "Si": "2 Se at 2.22 Å (117° apart) and 2 Te at 2.58 and 2.61 Å [SiSe₂Te₂ tetrahedron, angles 93 to 117°]", "Te": "2 Si at 2.58 and 2.61 Å (87° apart), 2 K at 3.65 and 3.83 Å and 3 Cs (1 at 3.97, 1 at 4.25 and 1 at 4.28 Å)", "Se1": "1 Si at 2.22 Å, 3 K (1 at 3.25, 1 at 3.47 and 1 at 4.08 Å) and 2 Cs at 3.57 and 3.62 Å", "Se2": "1 Si at 2.22 Å, 2 K at 3.25 and 3.26 Å and 3 Cs (1 at 3.60, 1 at 3.77 and 1 at 3.82 Å)"}, "shortest_distances_of_other_pairs_Å": {"Si–Si": 3.58}, "lowest_mixture_of_other_formulas": [{"formula": "Cs2SiSe3", "space_group": "C2/m", "share_of_atoms": 0.3, "formation_energy_eV_per_atom": -1.188, "structure_is_by_analogy": true}, {"formula": "K3SiTe3", "space_group": "C2/m", "share_of_atoms": 0.233, "formation_energy_eV_per_atom": -0.974, "structure_is_from": "the Materials Project"}, {"formula": "K2SiSe3", "space_group": "P-1", "share_of_atoms": 0.2, "formation_energy_eV_per_atom": -1.129, "structure_is_by_analogy": true}, {"formula": "Cs2Si2Se5", "space_group": "C2/c", "share_of_atoms": 0.15, "formation_energy_eV_per_atom": -1.002, "structure_is_from": "the Materials Project"}, {"formula": "Cs2SiTe4", "space_group": "C2/m", "share_of_atoms": 0.117, "formation_energy_eV_per_atom": -0.753, "structure_is_by_analogy": true}], "energy_above_that_mixture_meV_per_atom": 21}, "notes_on_the_results": {"notes": ["Through its 2 Te and 2 Se, Si shares an edge with 1 Si. That count leaves out Cs and K.", "The formation energy is relative to bcc Cs, bcc K, diamond Si, trigonal Te and trigonal Se.", "No moments survive from a start with parallel spins.", "The band gap is indirect, from Γ to the zone-boundary point k = (0, 0.5, 0). The least direct gap lies at the zone-boundary point k = (0, 0.5, 0). Here k is in the reciprocal axes of the conventional cell."], "on_the_method": {"known_error": "On compounds with a large volume per atom in our tests, it missed measured formation enthalpies by 0.06 eV per atom and volumes by 1.7% on average. Its competing phases and elements may have used any of our builds. Put on one zero, their energies agreed within 0.13 meV per atom in nine of ten, but about one magnetic run in fifty ended in another state."}}, "run_times": {"relaxation_and_ground_state": ["The learned potential PET-MAD, first guess at the structure, which DFT may not use (12 atoms): 9 s on 4 vCPUs (AMD EPYC).", "r²SCAN+rVV10 single point (12 atoms, 3×3×3 k-mesh, spin-polarised): 5 s on 16 vCPUs (AMD EPYC).", "r²SCAN+rVV10 single point (12 atoms, 18 k-points): 12 s on 4 vCPUs (Intel Xeon).", "r²SCAN+rVV10 relaxation, 2 runs (12 atoms): 11 s (3×3×3 k-mesh, 9 steps) and 32 s (100 k-points, 5 steps) on 16 vCPUs.", "r²SCAN+rVV10 single point with band energies, 3 runs (12 atoms, 3×3×3 k-mesh): from 8 s (bands at 15 k-points) to 20 s (bands at 93 k-points) on 16 vCPUs (Intel Xeon), summing to 40 s.", "r²SCAN+rVV10+SOC single point with band energies (12 atoms, 18 k-points, bands at 15 k-points): 9 s on 16 vCPUs (AMD EPYC).", "Together these used 27 vCPU-minutes."]}}